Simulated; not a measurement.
{"formula": "HfPd7P2", "space_group": "I4/mmm", "property": "orbital make-up of the electronic states", "method": {"name": "r²SCAN, with Löwdin's projections of the states", "program": "our DFT code", "known_error": "In our tests on 61 crystals, our DFT code and VASP agreed within 0.05 eV on a centre and 1 point on a share nine times in ten, but another choice of orbitals often changes a share by 10 to 60% of itself, and typically moves a centre by 0.1 eV, or by 0.3 for an early metal's d and 0.7 for a metal's p."}, "notes": ["Our DFT code projects the states on free atoms' orbitals, made orthogonal by Löwdin's method, and our own script averages over energy, so counts and shares are approximate.", "A shell's centre is the mean energy of the middle 80% of its filled states, over all its element's atoms, and its marks are the means around their 10% and 90% points. Its count includes its share of the bonds, so a formally empty shell has one too.", "Energies are from the Fermi level, and states are counted down to −12 eV, or −17 for Hf 5d and P 3p. A shell may have gaps between its marks, so its centre is a mean and needn't be a level. Weight in a distant band can pull a mark far out, and the centre too.", "Densities of states are of both spins, and are converged to about 5%, except beside narrow peaks and in dips. Those at the Fermi level are averaged over about 0.1 eV, so beside a steep edge they take in its tail.", "The rest of the states lies in shells that aren't named, such as most elements' outer s, or in no orbital, as between the atoms. Most metals' empty p shells aren't projected on, so their neighbours' counts and shares take in part of that weight.", "These states are calculated without spin–orbit coupling, which would split Hf 5d."], "values": {"filled_shells": {"Hf 5d": {"electrons_per_atom": 2.7, "centre_eV": -3.73, "lower_mark_eV": -5.7, "upper_mark_eV": -1.2}, "Pd 4d": {"electrons_per_atom": 9.2, "centre_eV": -3.82, "lower_mark_eV": -5.9, "upper_mark_eV": -2.0}, "P 3p": {"electrons_per_atom": 3.6, "centre_eV": -5.37, "lower_mark_eV": -7.2, "upper_mark_eV": -1.0}}, "states_at_the_fermi_level_per_eV_per_atom": 0.36, "mean_states_per_eV_per_atom_in_ranges_from_the_fermi_level": {"−1.5 to 0 eV": 0.35, "−0.3 to 0 eV": 0.41, "0 to 0.3 eV": 0.35, "0 to 1.5 eV": 0.5}, "shares_at_the_fermi_level_percent": {"Pd 4d": 50, "P 3p": 28, "Hf 5d": 5, "the rest": 16}, "states_at_the_fermi_level_per_eV_per_atom_of_its_element": {"Hf 5d": 0.19, "Pd 4d": 0.26, "P 3p": 0.51}}, "structure": {"cell": {"a": 4.001, "c": 19.327}, "sites": [["Hf", "2a", 0, 0, 0], ["Pd", "2b", 0, 0, 0.5], ["Pd", "4d", 0, 0.5, 0.25], ["Pd", "8g", 0, 0.5, 0.1035], ["P", "4e", 0, 0, 0.3242]], "relaxed_in": "r²SCAN", "starting_structure": "a calculated one from the Alexandria database"}, "ground_state": {"method": "r²SCAN", "program": "our DFT code", "energy_above_hull_meV_per_atom": 16, "magnetic_order": "none"}, "notes_on_the_results": {"notes": ["Within 1.5 eV of the Fermi level the density of states, per eV and atom and averaged over about 0.1 eV, is highest (0.96) at +1.45 eV. Within 1.5 eV of the Fermi level it is lowest (0.24) at −0.50 eV."]}, "run_times": {"this_property": ["Our DFT code, r²SCAN single point with density of states (10 atoms, 9×9×9 k-mesh, 17×17×17 k-mesh for the density of states): 20 s on 16 vCPUs (AMD EPYC)."]}}